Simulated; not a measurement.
{"formula": "Al(OH)2Br·2H2O", "space_group": "C2/c", "property": "large polarons", "method": {"name": "r²SCAN+rVV10, by Fröhlich's model and Feynman's solution of it, from the band masses, the Born charges and the vibrations at Γ, with the response to a field in r²SCAN", "program": "dft", "known_error": "In our tests on six simple semiconductors and halides, the electrons' coupling lay within 20% of the value that follows from measurements in five (listed by Devreese, arXiv:cond-mat/0004497) and was half of it in CuCl (whose measured phonon we took from memory), and holes, edges of d or f bands and compounds of Pb, Bi or Po weren't tested."}, "notes": ["Spin–orbit coupling is left out. Where an edge is made of the levels of Br, other than s levels, it can change that carrier's mass severalfold, and the other values change with the mass.", "Masses are in electron masses, at the polar phonons' energy from each band edge, and α is the Fröhlich coupling. The model leaves out short-range forces, which can trap a carrier whatever its α.", "Here k is in the reciprocal vectors of the cell that is given.", "The remaining notes are on the crystal's structure and ground state.", "The gap in r²SCAN+rVV10 is typically 20 to 30% too narrow, by our tests."], "caution": "Some of these results are doubtful; see the notes after them.", "values": {"electron_frohlich_coupling": 2.35, "electron_polaron_binding_meV": 136, "electron_polaron_mass_m_e": 0.7, "hole_frohlich_coupling": null, "hole_polaron_binding_meV": null, "hole_polaron_mass_m_e": null, "mean_longitudinal_polar_phonon_meV": 56}, "structure": {"cell": {"a": 9.068, "b": 13.168, "c": 5.142, "beta": 122.93}, "sites": [["Al", "4e", 0, 0.0502, 0.25], ["O", "8f", 0.1312, 0.0403, 0.6764], ["O", "8f", 0.1448, 0.1639, 0.2708], ["H", "8f", 0.0902, 0.2162, 0.1094], ["H", "8f", 0.2386, 0.0741, 0.8271], ["H", "8f", 0.2576, 0.1493, 0.2962], ["Br", "4e", 0, 0.6553, 0.25]], "relaxed_in": "r²SCAN+rVV10", "starting_structure": "a measured one from the Crystallography Open Database"}, "ground_state": {"method": "r²SCAN+rVV10", "program": "dft", "energy_above_hull_meV_per_atom": 3, "magnetic_order": "none"}, "notes_on_the_results": {"notes": ["ε∞ is 2.44 and ε₀ is 4.91, and 1/ε∞ − 1/ε₀, as a mean over directions, is 0.206. The longitudinal polar modes that screen most lie between 14 and 121 meV. One mean stands for them only roughly.", "Electrons, at Γ: the conductivity mass is 0.44, and α uses ⟨√m⟩² = 0.44. Summed over the polar modes, α is 2.35, and with a mean phonon of 56 meV the length √(ħ/2mω) is 12.5 Å. The polaron is bound by 136 meV, and its mass is 0.70.", "Holes, at a point near k = (0.26, 0, −0.19): the conductivity mass is 7.8, and α uses ⟨√m⟩² = 9.7. Summed over the polar modes, α is 11.00, and with a mean phonon of 56 meV the length √(ħ/2mω) is 2.7 Å. The polaron is bound by 873 meV, and its mass is 2600. With the band's anisotropy, the coupling is taken to add to the polaron's mass as α = 12.39 would in a round band. By direction and band, the masses run from about 4.9 to 18 or more, so one mass stands for them only roughly. The polaron's binding and mass are unsure, since so strongly coupled a carrier may well trap itself and hop, which a large polaron's model doesn't describe. None of these numbers for the holes counts as a value, since in r²SCAN+rVV10 another valley at a point near k = (0.57, 0, 0.03), or a flat stretch of the band, lies within 0.05 eV of their edge, and the model leaves that out.", "The lowest vibration at Γ, at 23 cm⁻¹, is too near zero to tell whether the crystal would distort."]}, "run_times": {"this_property": ["r²SCAN+rVV10 finite-difference Γ-point phonons with their ground state (24 atoms, 45 k-points): 3.1 min on 16 vCPUs (Intel Xeon).", "r²SCAN DFPT permittivity and Born charges with their ground state (24 atoms, 45 k-points, further k-points of its own for the field's response): 10 s on 16 vCPUs (AMD EPYC).", "r²SCAN+rVV10 single point with band energies, 5 runs (24 atoms, 45 k-points): from 4 s (bands at 34 k-points) to 12 s (bands at 27 k-points) on 16 vCPUs, summing to 38 s.", "r²SCAN+rVV10 single point with band energies (24 atoms, 45 k-points, bands at 1 k-point): 6 s on 4 vCPUs (Intel Xeon).", "Together these used 62 vCPU-minutes."]}}